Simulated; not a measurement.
{"formula": "LiYbSb", "space_group": "Pnma", "property": "Mössbauer parameters", "of": {"nucleus": "121Sb"}, "method": {"name": "r²SCAN", "program": "dft", "known_error": "In our tests its isomer shifts missed 16 measured ones by 0.5 mm/s on average, and its quadrupole couplings missed 83 measured ones of various elements, three of them Sb's, by 10% in the median."}, "notes": ["The parameters are for atoms at rest. Velocities are for the γ ray of 37.13 keV. The coupling is eQVzz, for the ground level's tabulated quadrupole moment Q of −543 mb (Stone, IAEA, INDC(NDS)-0833, 2021).", "The isomer shift is against InSb, from the density at the nucleus by a straight line that is fitted to the measured shifts of 16 sites. In our tests that line put InSb itself at +0.47 mm/s, and not at zero. How well it ranks similar crystals hasn't been tested.", "Spin–orbit coupling is left out, which can move the gradients at and beside Yb and Sb. In our tests it moved some heavy elements' by next to nothing, and Bi's in Bi₂Se₃ by over half.", "The remaining notes are on the crystal's structure and ground state.", "r²SCAN binds trivalent Yb too weakly, by about 0.6 eV for each Yb atom beyond its usual error, and divalent YbCl₂ by 0.4, in our tests against measurement."], "caution": "The crystal's structure or ground state is in some doubt; see the notes after the results.", "values": {"sites": {"Sb": {"isomer_shift_mm_per_s": 1.9, "quadrupole_coupling_mm_per_s": -2.22, "Vzz_1e21_V_per_m2": 5.07, "asymmetry": 0.41, "Vzz_axis": "at 58° to its shortest bond (to Li)"}}}, "structure": {"cell": {"a": 7.495, "b": 4.609, "c": 8.221}, "sites": [["Li", "4c", 0.1583, 0.25, 0.0741], ["Yb", "4c", 0.009, 0.25, 0.7072], ["Sb", "4c", 0.267, 0.25, 0.4033]], "relaxed_in": "r²SCAN", "starting_structure": "a calculated one from the Materials Project"}, "ground_state": {"method": "r²SCAN", "program": "dft", "energy_above_hull_meV_per_atom": 0, "magnetic_order": "none"}, "notes_on_the_results": {"notes": ["By Löwdin's projections, Sb's valence shell holds 1.40 s and 4.15 p electrons, of which the p orbital along the axis of Vzz holds 1.37 electrons, and the two across it 1.39 each on average. These counts move charge from anions to cations, so they compare only between sites with like neighbours, and to about 0.03 electron. In our tests an imbalance of under 0.2 electron followed the gradient poorly. In a few test crystals an s electron was worth about −19 mm/s of shift, and a p electron +1.", "The remaining notes are on the crystal's structure and ground state.", "r²SCAN puts ytterbium's filled 4f states too high, which often closes a gap. In that functional the crystal's electrons nearly fill whole bands, so the real one may well be a semiconductor.", "Spin–orbit coupling takes the ground state's density of states at the Fermi level from 0.26 to 5.15 per eV per atom. So large a change may come from a sharp peak, and is then unreliable."]}, "run_times": {"this_property": ["r²SCAN single point with electric field gradients, 2 runs (12 atoms): 18 s (320 k-points) and 27 s (640 k-points) on 16 vCPUs (AMD EPYC).", "r²SCAN single point (12 atoms, 320 k-points): 23 s on 16 vCPUs (AMD EPYC).", "Together these used 18 vCPU-minutes."]}}